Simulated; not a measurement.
{"formula": "La3Ni2Pd2Ge4", "space_group": "Immm", "property": "relaxed structure and formation energy", "method": {"name": "r²SCAN", "program": "dft", "known_error": "On alloys and other crystals with few anions or none in our tests, it missed measured formation enthalpies by 0.05 eV per atom and volumes by 1.5% on average. Its competing phases and elements may have used any of our builds. Put on one zero, their energies agreed within 0.13 meV per atom in nine of ten, but about one magnetic run in fifty ended in another state."}, "notes": ["A learned potential took the relaxation's first steps, and DFT finished it. No distortion of lower symmetry was looked for, except any that an order of spins or orbitals brings, so the crystal may be unstable against one.", "The hull is built from a list of measured and predicted phases of these elements, in the same method. Most of those were relaxed by a learned potential and then loosely by DFT, which in a few left the potential's cell as it was.", "In our tests the cohesive energies of 22 transition metals missed by 0.4 eV per atom on average, and a compound carries its elements' errors in proportion.", "The states at the Fermi level are averaged over about 0.1 eV.", "A label such as La1 counts that element's sites, in the structure's order.", "Our list of phases has no other structure of this formula, so none was compared."], "structure": {"cell": {"a": 4.172, "b": 4.324, "c": 24.781}, "sites": [["La", "2a", 0, 0, 0], ["La", "4j", 0.5, 0, 0.3469], ["Ni", "4i", 0, 0, 0.2497], ["Pd", "4j", 0.5, 0, 0.1013], ["Ge", "4i", 0, 0, 0.4495], ["Ge", "4j", 0.5, 0, 0.2043]], "relaxed_in": "r²SCAN", "before_relaxation": {"source": "a calculated one from the Open Quantum Materials Database", "space_group": "Immm", "cell": {"a": 4.168, "b": 4.354, "c": 24.881}, "sites": [["La", "2a", 0, 0, 0], ["La", "4j", 0.5, 0, 0.3473], ["Ni", "4i", 0, 0, 0.2496], ["Pd", "4j", 0.5, 0, 0.1003], ["Ge", "4i", 0, 0, 0.4496], ["Ge", "4j", 0.5, 0, 0.2031]]}}, "values": {"formation_energy_eV_per_atom": -0.875, "energy_above_hull_meV_per_atom": 0, "cohesive_energy_eV_per_atom": 4.95, "band_gap_eV": 0.0, "states_at_fermi_level_per_eV_per_atom": 0.65, "unenhanced_sommerfeld_coefficient_mJ_per_K2_per_mol_of_atoms": 1.54, "density_g_per_cm3": 7.71, "volume_Å3_per_atom": 20.32, "magnetic_order": "none", "dimensions_of_bonding": 3, "is_polar": false, "nearest_neighbours_Å": {"Ni–Ge": 2.37, "Pd–Ge": 2.5, "La–Ni": 3.19, "La–Ge": 3.25}, "neighbours": {"La1": "8 Ge at 3.25 Å and 4 Pd at 3.26 Å", "La2": "4 Ni (2 at 3.19 and 2 at 3.23 Å), 6 Ge (4 at 3.26 and 2 at 3.29 Å) and 4 Pd at 3.27 Å [1 more Ge at 3.53 Å]", "Ni": "4 Ge (2 at 2.37 and 2 at 2.44 Å), 4 Ni at 3.00 Å and 4 La (2 at 3.19 and 2 at 3.23 Å)", "Pd": "3 Ge (2 at 2.50 and 1 at 2.55 Å) and 6 La (2 at 3.26 and 4 at 3.27 Å)", "Ge1": "2 Pd at 2.50 Å, 1 Ge at 2.51 Å and 6 La (4 at 3.25 and 2 at 3.29 Å)", "Ge2": "4 Ni (2 at 2.37 and 2 at 2.44 Å), 1 Pd at 2.55 Å and 4 La at 3.26 Å [1 more La at 3.53 Å]"}, "lowest_mixture_of_other_formulas": [{"formula": "LaPdGe", "space_group": "Pnma", "share_of_atoms": 0.545, "formation_energy_eV_per_atom": -1.019, "structure_is_by_analogy": true}, {"formula": "LaNi2Ge2", "space_group": "I4/mmm", "share_of_atoms": 0.455, "formation_energy_eV_per_atom": -0.701, "structure_is_from": "the Materials Project"}], "energy_above_that_mixture_meV_per_atom": -1}, "notes_on_the_results": {"notes": ["The formation energy is relative to double hcp La, ferromagnetic fcc Ni, fcc Pd (ferromagnetic in r²SCAN, unlike the real metal; the moments lower that metal by about 10 meV per Pd atom) and diamond Ge.", "No lower state came from starting with parallel or opposed spins."]}, "run_times": {"relaxation_and_ground_state": ["The learned potential PET-OMat, first guess at the structure, which DFT may not use (11 atoms): 9 s on 4 vCPUs (AMD EPYC).", "r²SCAN single point, 8 runs (11 atoms): from 16 s (144 k-points, light settings) to 39 s (144 k-points, spin-polarised, light settings) on 4 vCPUs (AMD EPYC), summing to 3.6 min.", "r²SCAN single point, 4 runs (22 atoms, spin-polarised, light settings): from 24 s (72 k-points) to 44 s (100 k-points) on 16 vCPUs (AMD EPYC), summing to 2.1 min.", "r²SCAN relaxation (11 atoms, 200 k-points, 4 steps): 13 s on 16 vCPUs (AMD EPYC).", "r²SCAN single point with band energies (11 atoms, 200 k-points, bands at 174 k-points): 15 s on 16 vCPUs (Intel Xeon).", "Together these used 56 vCPU-minutes."]}}